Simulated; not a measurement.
{"formula": "KBiBeF6", "space_group": "P2_1/m", "property": "effective masses", "method": {"name": "r²SCAN without spin–orbit coupling or phonons, as the bare bands' conductivity masses, averaged over each edge's carriers at 300 K", "program": "The DFT code and BoltzTraP2 26.3.1"}, "notes": ["A carrier's mass is the harmonic mean over directions.", "The distance to the next band is the least at one k-point, among the states within 0.1 eV of the edge.", "Spin–orbit coupling on its heavy atoms can change the masses markedly.", "Coordinates of k are in the reciprocal axes of the conventional cell.", "The remaining notes are on the crystal's structure and ground state.", "Without spin–orbit coupling, the gap in r²SCAN of a compound of Pb, Bi or Po can be far wider than the real one, as it is in PbTe and Bi₂Te₃.", "With spin–orbit coupling a gap in r²SCAN is usually too narrow, so it needn't be nearer the real one than the gap without."], "caution": "Some of these results are doubtful; see the notes after them.", "structure": {"cell": {"a": 6.366, "b": 6.04, "c": 7.019, "beta": 112.47}, "sites": [["K", "2e", 0.0643, 0.25, 0.2053], ["Bi", "2e", 0.3871, 0.25, 0.8162], ["Be", "2e", 0.7623, 0.25, 0.5331], ["F", "2e", 0.5327, 0.25, 0.5598], ["F", "2e", 0.9665, 0.25, 0.7429], ["F", "4f", 0.2224, 0.5446, 0.5942], ["F", "4f", 0.3147, 0.5057, 0.045]], "relaxed_in": "r²SCAN", "starting_structure": "a guess, made by putting other elements into another crystal's structure, and relaxing or resizing it with learned potentials"}, "values": {"electron_mass_mₑ": 1.9, "electron_masses_by_direction_mₑ": {"along b": 0.91, "at 5° from a": 2.9, "at 5° from the normal to the ab plane": 9.2}, "electron_density_of_states_mass_mₑ": 3.3, "effective_density_of_conduction_states_at_300_K_per_cm3": 1.5e+20, "conduction_bottom_at": "near k = (0.45, 0, −0.36)", "distance_to_the_next_conduction_band_eV": 0.01, "hole_mass_mₑ": 7.6, "hole_masses_by_direction_mₑ": {"along b": 5.3, "at 17° from [101]": 6.8, "at 11° from [10−1]": 17}, "hole_density_of_states_mass_mₑ": 8.6, "effective_density_of_valence_states_at_300_K_per_cm3": 6.3e+20, "valence_top_at": "zone-boundary point k = (0, 0, 0.5)", "distance_to_the_next_valence_band_eV": 0.09}, "ground_state": {"method": "r²SCAN", "program": "dft", "energy_above_hull_meV_per_atom": 0, "magnetic_order": "none"}, "notes_on_the_results": {"notes": ["HSE06 puts the conduction bottom at zone-boundary point k = (0.5, 0, −0.5), so the electrons' masses may differ from these."], "on_the_method": {"known_error": "We have no test on bands as narrow as its holes', whose masses depend strongly on the functional, and whose real carriers often hop as small polarons."}}, "run_times": {"this_property": ["r²SCAN single point with band energies, 5 runs (18 atoms, 36 k-points): from 8 s (bands at 297 k-points) to 21 s (bands at 320 k-points) on 16 vCPUs, summing to 73 s.", "r²SCAN single point with band energies (18 atoms, 36 k-points, bands at 1 k-point): 9 s on 4 vCPUs (Intel Xeon).", "BoltzTraP2, band interpolation and Boltzmann transport (18 atoms, 5 bands, 583 irreducible k-points): 7 s on 4 vCPUs (Intel Xeon).", "Together these used 21 vCPU-minutes."]}}